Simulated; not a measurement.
{"formula": "ZnNiPdF6", "space_group": "P-31c", "property": "electric field gradients and quadrupole couplings", "method": {"name": "r²SCAN+U (U = 2.4 eV on Ni)", "program": "our DFT code", "known_error": "In our tests on 74 crystals, none a known magnet or with a U, 83 quadrupole couplings lay typically 10% from the measured ones, but small ones can be far off, and in four salts with nearly degenerate d orbitals Fe's Mössbauer splittings were mostly 1.6 to 3 times too large."}, "notes": ["The gradients are for atoms at rest. Vzz is the tensor's principal value of largest size. A coupling is the size of eQVzz/h, for the isotope's tabulated quadrupole moment Q (Stone, IAEA, INDC(NDS)-0833, 2021).", "The gradient at Ni is less sure than the known error says. In our repeats of gradients over 0.3 × 10²¹ V/m² that passed our other checks, our DFT code's and VASP's sizes differed by over a quarter at 17 of 48 sites of Ni and 12 of 44 of Ir, against 4% of all others.", "The gradients are those of the magnetic state, whose order, uneven filling of the orbitals or slight distortion can give a site a gradient or an asymmetry that the structure's symmetry forbids. Where it makes a site's atoms differ, the largest is given. An NQR line leaves out the hyperfine field of that order, which would split it.", "The remaining notes are on the crystal's structure and ground state.", "r²SCAN+U can choose the wrong magnetic order, or give one to a crystal that really has none."], "caution": "The crystal's structure or ground state is in some doubt; see the notes after the results.", "values": {"sites": {"Zn": {"Vzz_1e21_V_per_m2": 1.38, "asymmetry": 0.0, "Vzz_axis": "along c", "isotope": "67Zn", "quadrupole_coupling_size_MHz": 4.06, "highest_NQR_line_MHz": 1.22}, "Ni": {"Vzz_1e21_V_per_m2": -0.038, "asymmetry": 0.0, "isotope": "61Ni", "quadrupole_coupling_size_MHz": 0.149, "highest_NQR_line_MHz": 0.075}, "Pd": {"Vzz_1e21_V_per_m2": null}, "F": {"Vzz_1e21_V_per_m2": -9.47, "asymmetry": 0.72}}}, "structure": {"cell": {"a": 5.217, "c": 9.224}, "sites": [["Zn", "2c", "1/3", "2/3", 0.25], ["Ni", "2d", "2/3", "1/3", 0.25], ["Pd", "2b", 0, 0, 0], ["F", "12i", 0.004, 0.3498, 0.6336]], "relaxed_in": "r²SCAN+U (U = 2.4 eV on Ni)", "starting_structure": "a calculated one from the Alexandria database"}, "ground_state": {"method": "r²SCAN+U", "program": "our DFT code", "energy_above_hull_meV_per_atom": 18, "magnetic_order": "ferrimagnetic"}, "notes_on_the_results": {"notes": ["In 10²¹ V/m², Vzz comes out as −0.43 (asymmetry 0.00) at Pd. That isn't given as a value, since it's what is left of large parts that cancel, on which our codes have disagreed.", "The remaining notes are on the crystal's structure and ground state.", "The crystal has moments on Pd, which has no U, and in our tests on such compounds the gap in r²SCAN+U was typically a third of HSE06's."]}, "run_times": {"this_property": ["Our DFT code, r²SCAN+U single point with electric field gradients (18 atoms, 196 k-points, spin-polarised): 18 s on 16 vCPUs (AMD EPYC)."]}}